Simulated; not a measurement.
{"formula": "AgPO4", "space_group": "C2/c", "property": "electronic permittivity and Born charges", "method": {"name": "HSE06 perturbation theory, with the ions held, on the structure from r²SCAN", "program": "dft", "known_error": "In our tests of HSE06 on 19 crystals without moments, the electronic permittivity was typically 2% from the measured one, and at worst 35% too low."}, "notes": ["The indices and the reflectance, at normal incidence, hold well below the gap and above the vibrations, and the polarisability is by Clausius and Mossotti's relation. A single permittivity is a mean over directions, and the single index and the reflectance follow from the mean electronic permittivity. The principal indices are listed lowest first, and the birefringence is their spread.", "Tensors have x along a and y in the plane of a and b, and a Born tensor is that of the atom at its site's listed position, with a row for each direction of the field. An element's sites are numbered in the structure's order.", "The structure's stability wasn't tested in HSE06.", "The remaining notes are on the crystal's structure and ground state.", "In our tests on oxides and fluorides of Cu or Ag that is beyond divalent, the gap in r²SCAN was typically 45 to 65% narrower than HSE06's, which may itself be too wide."], "caution": "Some of these results are doubtful; see the notes after them.", "values": {"electronic_permittivity": 4.46, "refractive_index": 2.11, "principal_refractive_indices": [1.958, 2.076, 2.29], "birefringence": 0.333, "reflectance_below_the_gap": 0.128, "electronic_polarisability_Å3_per_formula_unit": 10.5, "electronic_permittivity_tensor": [[4.67, 0, -0.46], [0, 3.83, 0], [-0.46, 0, 4.89]], "born_charges_e": [{"site": "Ag", "mean": 2.62, "tensor": [[3.05, 0.78, -0.06], [1.52, 1.97, 0.27], [-0.56, 0.44, 2.83]]}, {"site": "P", "mean": 4.64, "tensor": [[4.63, 0, -3.24], [0, 4.61, 0], [2.85, 0, 4.68]]}, {"site": "O1", "mean": -1.89, "tensor": [[-2.06, -0.64, 1.66], [-0.39, -1.5, 1.12], [0.34, 0.93, -2.1]]}, {"site": "O2", "mean": -1.74, "tensor": [[-1.78, -0.79, -0.01], [-1.13, -1.8, -0.56], [-1.49, -0.93, -1.66]]}]}, "structure": {"cell": {"a": 7.785, "b": 5.652, "c": 7.56, "beta": 97.63}, "sites": [["Ag", "4c", 0.25, 0.25, 0], ["P", "4e", 0, 0.0847, 0.25], ["O", "8f", 0.0176, 0.2373, 0.0835], ["O", "8f", 0.1692, 0.0601, 0.782]], "relaxed_in": "r²SCAN", "starting_structure": "a calculated one from the Alexandria database"}, "ground_state": {"method": "r²SCAN", "program": "dft", "energy_above_hull_meV_per_atom": 47, "magnetic_order": "none"}, "notes_on_the_results": {"notes": ["Where the gap without exact exchange is narrow or closed, as it is here, HSE06's electronic permittivity can be far off.", "The remaining notes are on the crystal's structure and ground state.", "Learned potentials relaxed some other structures of this formula and put them higher, and DFT didn't calculate them, so one may still be lower."]}, "run_times": {"this_property": ["HSE06 single point (12 atoms, 48 k-points): 13 s on 16 vCPUs (Intel Xeon).", "HSE06 DFPT permittivity and Born charges with their ground state (12 atoms, 48 k-points, further k-points of its own for the field's response): 46 s on 16 vCPUs (Intel Xeon).", "Together these used 16 vCPU-minutes."]}}